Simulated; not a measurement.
{"formula": "HfMn2Ga4", "space_group": "I4/mmm", "property": "electric field gradients and quadrupole couplings", "method": {"name": "r²SCAN", "program": "dft", "known_error": "In our tests on 74 crystals, none a known magnet or with a U, 83 quadrupole couplings lay typically 10% from the measured ones, but small ones can be far off, and in four salts with nearly degenerate d orbitals Fe's Mössbauer splittings were mostly 1.6 to 3 times too large."}, "notes": ["The gradients are for atoms at rest. Vzz is the tensor's principal value of largest size. A coupling is the size of eQVzz/h, for the isotope's tabulated quadrupole moment Q (Stone, IAEA, INDC(NDS)-0833, 2021).", "Spin–orbit coupling is left out, which can move the gradients at and beside Hf. In our tests it moved some heavy elements' by next to nothing, and Bi's in Bi₂Se₃ by over half.", "The remaining notes are on the crystal's structure and ground state.", "r²SCAN can give a metal moments that are too large, or that the real one lacks, and can choose the wrong order."], "caution": "Some of these results are doubtful; see the notes after them.", "values": {"sites": {"Hf": {"Vzz_1e21_V_per_m2": 13.7, "asymmetry": 0.01, "isotope": "177Hf", "quadrupole_coupling_size_MHz": 1116, "highest_NQR_line_MHz": 239}, "Mn": {"Vzz_1e21_V_per_m2": -5.57, "asymmetry": 0.03, "isotope": "55Mn", "quadrupole_coupling_size_MHz": 44.4, "highest_NQR_line_MHz": 13.3}, "Ga": {"Vzz_1e21_V_per_m2": 4.15, "asymmetry": 0.49, "Vzz_axis": "along c", "isotope": "69Ga", "quadrupole_coupling_size_MHz": 17.2, "highest_NQR_line_MHz": 8.92}}}, "structure": {"cell": {"a": 6.427, "c": 5.191}, "sites": [["Hf", "2a", 0, 0, 0], ["Mn", "4d", 0, 0.5, 0.25], ["Ga", "8h", 0.3039, 0.3039, 0]], "relaxed_in": "r²SCAN", "starting_structure": "a calculated one from the Alexandria database"}, "ground_state": {"method": "r²SCAN", "program": "dft", "energy_above_hull_meV_per_atom": 55, "magnetic_order": "antiferromagnetic"}, "notes_on_the_results": {"notes": ["By Löwdin's projections, Ga's p orbital along the axis of Vzz holds 0.78 electrons, and the two across it 0.86 each on average. These counts move charge from anions to cations, so they compare only between sites with like neighbours, and to about 0.03 electron. In our tests an imbalance of under 0.2 electron followed the gradient poorly.", "At Hf and Mn, a coarser mesh of k-points may change the gradient by up to a quarter, or by 0.04 × 10²¹ V/m² where it is small.", "The gradients are those of the magnetic state, whose order, uneven filling of the orbitals or slight distortion can give a site a gradient or an asymmetry that the structure's symmetry forbids. Where it makes a site's atoms differ, the largest is given. Vzz runs from +3.34 to +4.15 at Ga. An NQR line leaves out the hyperfine field of that order, which would split it.", "The remaining notes are on the crystal's structure and ground state.", "In its magnetic order, a distortion strains the crystal by up to 0.5% and shifts atoms by up to 0.01 Å, which is averaged out in the structure that is given."]}, "run_times": {"this_property": ["r²SCAN single point with electric field gradients, 2 runs (14 atoms, spin-polarised): 32 s (500 k-points) and 81 s (864 k-points) on 16 vCPUs (Intel Xeon).", "r²SCAN single point (14 atoms, 500 k-points, spin-polarised): 24 s on 16 vCPUs (AMD EPYC).", "Together these used 37 vCPU-minutes."]}}